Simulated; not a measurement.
{"material": "amorphous Ho₀.₇Ge₀.₃O₁.₆₅ on 4H-SiC", "family": "amorphous insulators on GaN and silicon carbide", "design": {"channel": "4H-SiC", "host": "Ho", "guest": "Ge", "share": 0.3, "nitrogen": 0}, "what": "one cell of amorphous Ho₀.₇Ge₀.₃O₁.₆₅", "formula": "Ho28Ge12O66", "method": "Quenched from the melt with the learned potential PET-MAD, which also gave the vibrations, and relaxed with its cell in r²SCAN (our DFT code). The gap with vibrations is from one snapshot, so its difference from the gap at rest is noisy. A gap is at Γ. It passes over one filled level for every 20 anions, and up to as many empty ones that are spread over fewer than ten atoms. The optical permittivity is from r²SCAN in VASP.", "check_against_measurements": {"summary": "Barriers for holes were compared with 18 photoemission values from three groups, mostly of simple oxides on GaN. A change of insulator within one group's values was 0.63 eV off, against 1.03 eV for predicting no change, but among the metal oxides alone it was hardly better than predicting no change. Barriers for electrons failed the same check (1.6 eV off, no better than no change), and oxynitrides, the interface's own dipole and the other properties are unchecked.", "properties": {"barrier for holes": {"bar": "missed, with an error in a change of 0.63 eV, where 0.5 was allowed and predicting no change gives 1.03", "least_change_taken_as_resolved": "0.65 eV"}}, "failed": {"barrier for electrons": "an error in a change of 1.63 eV, against a bar of 0.50 and 1.60 for predicting no change"}}, "known_limit": "Against 12 measured cases on GaN and SiC, ten of this method's conduction edges were within about 0.8 eV, as often high as low. MgO's was about 3 eV too low, and that of an oxide of Al and Ti 1.5 eV too high. So a change in the barrier for electrons between insulators was no better than predicting none. Where our DFT code holds a lanthanide's 4f shell in the core, it uses pslibrary's PAW files with an added f projector. That projector was set by agreement with VASP, so a repeat in VASP isn't wholly independent.", "caveats": ["The learned potential treated Ho as Y. DFT has Ho with its 4f shell in the core, so the edges leave out any 4f levels.", "By our own rule, a cell is partly crystallised if its cations' strongest Bragg peak is over half a perfect crystal's. Glassy ones have 0.15 to 0.4 of it, and some lie between.", "The hybrid's gaps of these glasses can miss those of real films by about 2 eV either way. Silica's is 9.9 eV against a measured 8.9 (Afanas'ev and Stesmans, 2000), and MgO's barriers on GaN are 2.3 eV for holes and 0.1 for electrons, against a measured 1.2 and 2.8 (Supardan and colleagues, 2019)."], "quench_ps": 14.4, "partly_crystallised": false, "density_g_cm3": 7.451, "optical_permittivity_zz": 3.625, "gap_ev": {"r2scan": 3.683, "hse06": 4.736, "dielectric_dependent_pbe0": 5.725, "dielectric_dependent_pbe0_with_vibrations": 5.299}, "cations": {"Ge": {"anions_around": 4.25, "median_bond_angstrom": 1.775}, "Ho": {"anions_around": 6.643, "median_bond_angstrom": 2.281}}, "largest_force_left_ev_angstrom": 0.045, "structure_from_learned_potential": {"lattice_angstrom": [[11.447, 0.0, 0.0], [0.0, 11.447, 0.0], [0.0, 0.0, 11.447]], "sites_fractional": [["O", 0.2964, 0.2028, 0.9018], ["Ho", 0.0997, 0.0604, 0.4345], ["O", 0.4151, 0.9883, 0.8374], ["O", 0.1794, 0.6508, 0.2181], ["Ge", 0.4805, 0.1545, 0.5971], ["Ge", 0.66, 0.681, 0.7613], ["Ge", 0.8497, 0.4264, 0.9404], ["Ho", 0.8787, 0.2713, 0.4964], ["Ho", 0.4201, 0.875, 0.6728], ["Ho", 0.348, 0.7525, 0.1562], ["O", 0.2281, 0.8308, 0.7316], ["O", 0.2367, 0.925, 0.4768], ["O", 0.2288, 0.1258, 0.2872], ["O", 0.7887, 0.434, 0.7999], ["O", 0.3055, 0.4321, 0.5229], ["O", 0.5694, 0.0424, 0.0177], ["O", 0.2369, 0.4455, 0.0004], ["Ho", 0.9413, 0.5835, 0.754], ["O", 0.6064, 0.0897, 0.6646], ["O", 0.6097, 0.8252, 0.7288], ["O", 0.4771, 0.6029, 0.0791], ["O", 0.2213, 0.8751, 0.2396], ["O", 0.999, 0.0666, 0.2733], ["Ho", 0.8006, 0.0986, 0.2699], ["O", 0.063, 0.2506, 0.4506], ["O", 0.8153, 0.9638, 0.7114], ["O", 0.9962, 0.6902, 0.5966], ["O", 0.7691, 0.1558, 0.8887], ["O", 0.9921, 0.0727, 0.8577], ["O", 0.3547, 0.0781, 0.6369], ["O", 0.5736, 0.5575, 0.491], ["O", 0.448, 0.8471, 0.0278], ["Ho", 0.3787, 0.5539, 0.9291], ["Ho", 0.8247, 0.7629, 0.3193], ["Ho", 0.5652, 0.3023, 0.3653], ["Ho", 0.1413, 0.3356, 0.8732], ["O", 0.4231, 0.6196, 0.2977], ["O", 0.7543, 0.9193, 0.2495], ["O", 0.0525, 0.0221, 0.6299], ["Ho", 0.4427, 0.4924, 0.6277], ["O", 0.1067, 0.4786, 0.7529], ["Ho", 0.1387, 0.3739, 0.5914], ["Ho", 0.5243, 0.7458, 0.4255], ["O", 0.4833, 0.1443, 0.4431], ["O", 0.4047, 0.3541, 0.2876], ["O", 0.8363, 0.5729, 0.4147], ["O", 0.0217, 0.7849, 0.3754], ["Ho", 0.6737, 0.985, 0.8511], ["Ge", 0.4219, 0.2882, 0.8857], ["O", 0.6251, 0.4559, 0.2547], ["Ho", 0.2801, 0.4906, 0.3442], ["Ho", 0.6995, 0.9566, 0.5496], ["Ge", 0.4209, 0.994, 0.9892], ["O", 0.1566, 0.2364, 0.7146], ["O", 0.4663, 0.8605, 0.2704], ["Ho", 0.817, 0.4698, 0.216], ["Ho", 0.6173, 0.8763, 0.1317], ["O", 0.3388, 0.0648, 0.0969], ["Ho", 0.1801, 0.7616, 0.5478], ["O", 0.5591, 0.2346, 0.8528], ["O", 0.1896, 0.9403, 0.9396], ["Ho", 0.0937, 0.5282, 0.0942], ["Ho", 0.8881, 0.7482, 0.0007], ["O", 0.7522, 0.615, 0.6464], ["O", 0.6476, 0.6938, 0.2318], ["O", 0.798, 0.095, 0.4611], ["Ho", 0.0317, 0.2621, 0.2358], ["Ge", 0.1715, 0.8014, 0.8766], ["O", 0.8425, 0.1665, 0.0951], ["O", 0.3777, 0.4099, 0.7995], ["Ge", 0.9796, 0.5788, 0.4934], ["O", 0.8973, 0.6455, 0.174], ["O", 0.6282, 0.1889, 0.2304], ["Ho", 0.1407, 0.015, 0.1216], ["Ge", 0.5477, 0.5771, 0.2113], ["Ho", 0.7001, 0.2744, 0.7294], ["Ge", 0.9216, 0.1669, 0.9643], ["Ge", 0.9308, 0.064, 0.7126], ["Ho", 0.3141, 0.2673, 0.1504], ["O", 0.3703, 0.7051, 0.5638], ["O", 0.7767, 0.6761, 0.8562], ["O", 0.1773, 0.3893, 0.2227], ["O", 0.719, 0.3788, 0.5332], ["Ge", 0.7201, 0.5317, 0.5226], ["O", 0.1207, 0.5609, 0.4431], ["O", 0.744, 0.8732, 0.9888], ["Ho", 0.2149, 0.0662, 0.772], ["O", 0.2531, 0.6982, 0.9606], ["O", 0.5047, 0.9153, 0.5099], ["O", 0.5294, 0.601, 0.7803], ["O", 0.9654, 0.404, 0.1304], ["Ge", 0.096, 0.7812, 0.2425], ["O", 0.8727, 0.2009, 0.6748], ["O", 0.9471, 0.5468, 0.95], ["O", 0.0739, 0.1806, 0.0476], ["O", 0.0264, 0.8408, 0.1191], ["Ho", 0.3723, 0.0006, 0.3618], ["O", 0.0287, 0.7487, 0.8618], ["O", 0.9494, 0.4521, 0.5754], ["Ho", 0.6452, 0.2289, 0.0442], ["O", 0.5162, 0.3047, 0.6167], ["O", 0.7397, 0.4074, 0.0427], ["O", 0.8525, 0.3037, 0.3125], ["O", 0.9492, 0.3106, 0.9094], ["O", 0.7083, 0.7864, 0.4648], ["O", 0.4592, 0.3308, 0.0306]]}, "structure_after_r2scan": {"lattice_angstrom": [[11.265, -0.159, -0.167], [-0.159, 11.225, 0.141], [-0.167, 0.141, 11.543]], "sites_fractional": [["O", 0.3031, 0.1884, 0.8931], ["Ho", 0.1055, 0.0695, 0.438], ["O", 0.435, 0.9793, 0.8355], ["O", 0.1681, 0.6419, 0.2152], ["Ge", 0.481, 0.1612, 0.5987], ["Ge", 0.6609, 0.6821, 0.7565], ["Ge", 0.8627, 0.4274, 0.9538], ["Ho", 0.8804, 0.2733, 0.4937], ["Ho", 0.4218, 0.8784, 0.6677], ["Ho", 0.3411, 0.7495, 0.1636], ["O", 0.2343, 0.8264, 0.735], ["O", 0.2382, 0.9258, 0.4818], ["O", 0.2299, 0.1244, 0.2862], ["O", 0.7986, 0.4338, 0.8092], ["O", 0.3053, 0.4265, 0.5242], ["O", 0.5638, 0.0412, 0.0201], ["O", 0.2493, 0.4267, 0.0022], ["Ho", 0.9395, 0.5853, 0.7545], ["O", 0.608, 0.0914, 0.6634], ["O", 0.6098, 0.8268, 0.7186], ["O", 0.469, 0.6007, 0.0874], ["O", 0.2174, 0.8678, 0.2503], ["O", 0.9976, 0.0649, 0.2824], ["Ho", 0.7986, 0.0997, 0.2731], ["O", 0.0673, 0.2589, 0.4491], ["O", 0.8121, 0.9653, 0.7206], ["O", 0.9972, 0.6958, 0.5983], ["O", 0.7734, 0.1547, 0.8922], ["O", 0.0011, 0.0771, 0.8607], ["O", 0.355, 0.0781, 0.6391], ["O", 0.5682, 0.5553, 0.4862], ["O", 0.4343, 0.8409, 0.0298], ["Ho", 0.3861, 0.5515, 0.9293], ["Ho", 0.8147, 0.7665, 0.317], ["Ho", 0.569, 0.301, 0.3606], ["Ho", 0.1494, 0.3268, 0.8659], ["O", 0.4132, 0.6168, 0.3026], ["O", 0.7511, 0.9231, 0.2399], ["O", 0.0516, 0.0235, 0.6328], ["Ho", 0.4425, 0.4951, 0.6289], ["O", 0.1101, 0.4807, 0.7571], ["Ho", 0.1357, 0.3822, 0.5935], ["Ho", 0.523, 0.7484, 0.4243], ["O", 0.4742, 0.1541, 0.4466], ["O", 0.4062, 0.3598, 0.2821], ["O", 0.8319, 0.5764, 0.412], ["O", 0.0123, 0.766, 0.3722], ["Ho", 0.6574, 0.9907, 0.8505], ["Ge", 0.4281, 0.2836, 0.8817], ["O", 0.6287, 0.458, 0.2557], ["Ho", 0.2734, 0.4821, 0.3472], ["Ho", 0.7009, 0.9557, 0.5571], ["Ge", 0.4073, 0.9902, 0.9851], ["O", 0.1586, 0.2352, 0.7086], ["O", 0.4613, 0.8621, 0.2705], ["Ho", 0.8163, 0.4746, 0.2106], ["Ho", 0.6104, 0.8744, 0.1248], ["O", 0.3389, 0.0655, 0.0984], ["Ho", 0.1847, 0.7576, 0.5529], ["O", 0.5667, 0.2307, 0.8534], ["O", 0.2128, 0.9374, 0.9429], ["Ho", 0.1098, 0.5238, 0.0771], ["Ho", 0.8846, 0.754, 0.996], ["O", 0.7467, 0.6067, 0.6456], ["O", 0.6342, 0.6991, 0.2449], ["O", 0.7957, 0.0962, 0.4607], ["Ho", 0.0264, 0.2615, 0.2283], ["Ge", 0.1764, 0.7974, 0.8783], ["O", 0.8496, 0.169, 0.0988], ["O", 0.3748, 0.408, 0.7999], ["Ge", 0.9787, 0.5895, 0.4906], ["O", 0.8767, 0.6569, 0.169], ["O", 0.6275, 0.1898, 0.23], ["Ho", 0.1462, 0.015, 0.1302], ["Ge", 0.5384, 0.5743, 0.2212], ["Ho", 0.7085, 0.279, 0.7326], ["Ge", 0.9262, 0.1656, 0.9669], ["Ge", 0.9327, 0.0655, 0.7171], ["Ho", 0.3143, 0.2727, 0.143], ["O", 0.3737, 0.7025, 0.5683], ["O", 0.7828, 0.6795, 0.8477], ["O", 0.1747, 0.3881, 0.2158], ["O", 0.7163, 0.3728, 0.5232], ["Ge", 0.7173, 0.5294, 0.5174], ["O", 0.1254, 0.5653, 0.4534], ["O", 0.7304, 0.8678, 0.9827], ["Ho", 0.215, 0.0614, 0.7638], ["O", 0.2426, 0.6799, 0.9645], ["O", 0.5048, 0.92, 0.505], ["O", 0.5281, 0.6012, 0.7853], ["O", 0.9603, 0.4093, 0.1157], ["Ge", 0.0868, 0.7724, 0.2413], ["O", 0.8769, 0.2054, 0.6745], ["O", 0.9546, 0.5591, 0.9499], ["O", 0.0795, 0.1802, 0.0542], ["O", 0.0272, 0.8442, 0.1163], ["Ho", 0.3724, 0.9998, 0.3619], ["O", 0.0267, 0.7629, 0.8593], ["O", 0.9466, 0.4569, 0.5733], ["Ho", 0.6479, 0.2266, 0.0439], ["O", 0.5181, 0.3112, 0.6293], ["O", 0.7384, 0.4095, 0.0408], ["O", 0.8566, 0.3081, 0.3095], ["O", 0.9599, 0.3126, 0.9117], ["O", 0.7085, 0.7902, 0.4661], ["O", 0.4662, 0.3263, 0.0259]]}, "run_times": ["r²SCAN and HSE06 on the channel's crystal in our DFT code (8 atoms): 8 s on 16 vCPUs (Intel Xeon).", "melt, quench and vibrations of the glass with PET-MAD, 6 runs (106 atoms): 1,699 to 2,194 s each on 4 vCPUs (AMD EPYC).", "r²SCAN relaxation of the glass in our DFT code, 6 runs (106 atoms): 118 to 407 s each on 16 vCPUs (AMD EPYC, Intel Xeon).", "levels of the glass in our DFT code, once with HSE06 and twice with dielectric-dependent PBE0, 6 runs (106 atoms): 286 to 583 s each on 16 vCPUs (AMD EPYC, Intel Xeon).", "melt and quench of the insulator on the channel with PET-MAD, 10 runs (278 atoms): 779 to 1,866 s each on 16 vCPUs (AMD EPYC, Intel Xeon).", "r²SCAN relaxation of the stack in our DFT code, 10 runs (374 atoms): 224 to 546 s each on 16 vCPUs (AMD EPYC, Intel Xeon)."]}